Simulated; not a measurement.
{"formula": "AgMg2GaTe4", "space_group": "I-42m", "property": "electric field gradients and quadrupole couplings", "method": {"name": "r²SCAN+rVV10", "program": "dft", "known_error": "In our tests on 74 crystals, 83 quadrupole couplings of various elements lay typically 10% from the measured ones, and within 25% four times in five, though small ones can be far off."}, "notes": ["The gradients are for atoms at rest. Vzz is the tensor's principal value of largest size. A coupling is the size of eQVzz/h, for the isotope's tabulated quadrupole moment Q (Stone, IAEA, INDC(NDS)-0833, 2021).", "Spin–orbit coupling is left out, which can move the gradients at and beside Te. In our tests it moved some heavy elements' by next to nothing, and Bi's in Bi₂Se₃ by over half.", "The remaining notes are on the crystal's structure and ground state.", "r²SCAN+rVV10 puts Cu's and Ag's filled d levels too high, so such a compound's gap is typically 0.6 to 1.1 eV too narrow, and can close.", "With spin–orbit coupling a gap in r²SCAN+rVV10 is usually too narrow, so it needn't be nearer the real one than the gap without."], "values": {"sites": {"Ag": {"Vzz_1e21_V_per_m2": 3.09, "asymmetry": 0.0}, "Mg": {"Vzz_1e21_V_per_m2": 0.0}, "Ga": {"Vzz_1e21_V_per_m2": -0.112, "asymmetry": 0.0, "Vzz_axis": "along c", "isotope": "69Ga", "quadrupole_coupling_size_MHz": 0.461, "highest_NQR_line_MHz": 0.231}, "Te": {"Vzz_1e21_V_per_m2": 27.7, "asymmetry": 0.06}}}, "structure": {"cell": {"a": 6.402, "c": 12.402}, "sites": [["Ag", "2a", 0, 0, 0], ["Mg", "4d", 0, 0.5, 0.25], ["Ga", "2b", 0, 0, 0.5], ["Te", "8i", 0.2385, 0.2385, 0.3793]], "relaxed_in": "r²SCAN+rVV10", "starting_structure": "a calculated one from the Alexandria database"}, "ground_state": {"method": "r²SCAN+rVV10", "program": "dft", "energy_above_hull_meV_per_atom": 15, "magnetic_order": "none"}, "notes_on_the_results": {"notes": ["By Löwdin's projections, Ga's p orbital along the axis of Vzz holds 0.64 electrons, and the two across it 0.62 each on average. These counts move charge from anions to cations, so they compare only between sites with like neighbours, and to about 0.03 electron. So small an imbalance says little about the gradient.", "At Mg, Vzz is under 0.005 in size, and is counted as zero."]}, "run_times": {"this_property": ["r²SCAN+rVV10 single point with electric field gradients (8 atoms, 147 k-points): 20 s on 4 vCPUs (AMD EPYC).", "r²SCAN+rVV10 single point (8 atoms, 147 k-points): 23 s on 4 vCPUs (AMD EPYC).", "Together these used 2.9 vCPU-minutes."]}}